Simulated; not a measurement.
{"formula": "CeMgSbN", "space_group": "P4/nmm", "property": "refractive index and optical absorption", "method": {"name": "r²SCAN by independent particles, moved to HSE06's gap, without excitons, local fields, phonons or spin–orbit coupling", "program": "dft", "known_error": "In our tests on 54 crystals with direct gaps over 1.2 eV, it missed the refractive index measured below the gap by 3% on average, while Abbe numbers were about a quarter too high, and absorption near the edge was often only half the measured."}, "notes": ["The onsets share the error of HSE06's gap. In our three tests on gaps that end in an empty f level, HSE06 without spin–orbit coupling lay 0 to 1.1 eV above the measured optical gap.", "The remaining notes are on the crystal's structure and ground state.", "The ground state's two gaps alone don't show whether spin–orbit coupling has inverted the bands.", "With spin–orbit coupling a gap in r²SCAN is usually too narrow, unless the bands are inverted, so it needn't be nearer the real one than the gap without."], "caution": "Some of these results are doubtful; see the notes after them.", "values": {"refractive_index_at_long_wavelengths": 4.05, "electronic_permittivity": 16.4, "refractive_index_at_589_nm": 3.85, "refractive_index_at_589_nm_by_polarisation": {"across c": 3.47, "along c": 4.51}, "birefringence_at_long_wavelengths": 0.038, "birefringence_at_589_nm": 1.036, "abbe_number": null, "onset_of_direct_absorption_at_1_per_μm_eV": 0.81, "onset_above_band_gap_eV": 0.04, "onset_of_direct_absorption_at_10_per_μm_eV": 1.1, "direct_absorption_at_589_nm_per_μm": 41, "efficiency_of_an_ideal_solar_cell_0.5_μm_thick_by_direct_absorption_percent": 24.3}, "structure": {"origin_choice": 2, "cell": {"a": 4.228, "c": 9.62}, "sites": [["Ce", "2c", 0.25, 0.25, 0.3962], ["Mg", "2a", 0.75, 0.25, 0], ["Sb", "2c", 0.25, 0.25, 0.805], ["N", "2b", 0.75, 0.25, 0.5]], "relaxed_in": "r²SCAN", "starting_structure": "a calculated one, made by putting other elements into a structure from the Materials Project or the Crystallography Open Database and relaxing it with the learned potential PET-OMat"}, "ground_state": {"method": "r²SCAN", "program": "dft", "energy_above_hull_meV_per_atom": 46, "magnetic_order": "none"}, "notes_on_the_results": {"notes": ["Every transition is moved up by 0.44 eV, which makes the least direct gap 0.77 eV, as in HSE06. That is also its band gap.", "The transition across r²SCAN's least direct gap, at Γ, is weak: its Kane energy 2|p|²/m is 0.09 eV, as a mean over polarisations (0.14 across c and 0.00 along c). That is summed over the 2 transitions within about 0.03 eV of the lowest. The first transition at that point whose mean Kane energy is 1 eV or more lies 1.38 eV higher.", "Some polarisation reaches 1 per μm at 0.79 eV, and at 0.95 eV all of them do, a spread of 0.17 eV. By axis, it is first reached at 0.79 eV across c and 0.95 eV along c.", "Up to 8 eV, the mean ε₂, smoothed by 0.1 eV, has peaks of 16 at 2.3 eV and 18 at 4.9 eV.", "Light of 589 nm lies above the direct gap, so the index there is the real part of a complex one, which we haven't tested and which can change fast with the wavelength. The mean index doesn't rise from 656 nm to 486, where it is 4.08 and 2.64, so it has no Abbe number.", "Sunlight (AM1.5G) offers 56.6 mA/cm² above the band gap of 0.77 eV, of which a film 500 nm thick on a mirror, with no reflection at its front, absorbs 54.3. With only the radiative loss of a perfect absorber with that gap, a film's efficiency would be 24.3%. That is as uncertain as the absorption near the edge.", "The shift exceeds the gap that it corrects, so the strength of the absorption near the edge is uncertain. If p, d or f levels of Sb form a band edge, spin–orbit coupling mixes them, which can brighten a weak or forbidden transition, though not one that parity forbids, and can shrink the spread between polarisations. r²SCAN misplaces the f levels of Ce, so the transitions from or to them are unreliable.", "Spin–orbit coupling, which is left out, narrows the least direct gap by 0.25 eV, and may move the onsets by as much. A solar cell's efficiency could be far from this one.", "The remaining notes are on the crystal's structure and ground state.", "In r²SCAN, a gap as narrow as this crystal's is often half the real one, or less."]}, "run_times": {"this_property": ["HSE06 single point with band energies (8 atoms, 147 k-points, bands at 6 k-points): 2.4 min on 16 vCPUs (AMD EPYC).", "HSE06 single point (8 atoms, 147 k-points): 28 s on 16 vCPUs (AMD EPYC).", "r²SCAN single point with independent-particle optics (8 atoms, 196 k-points, 98-point k-mesh for the optics, 100 bands, k·p interpolation between the k-points): 40 s on 4 vCPUs (AMD EPYC).", "r²SCAN single point with independent-particle optics (8 atoms, 196 k-points, 1 k-point for the optics, 35 empty bands): 14 s on 4 vCPUs (AMD EPYC).", "Together these used 50 vCPU-minutes."]}}